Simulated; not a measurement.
{"formula": "RbTl4Cl5", "space_group": "Immm", "property": "phonon spectrum", "method": {"name": "harmonic phonons by finite displacements in r²SCAN+rVV10", "program": "Our DFT code for the forces and phonopy 4.13 for the interpolation, with our own scripts for the force constants and sums", "known_error": "In our tests of r²SCAN, 11 of 136 crystals with a measured structure had an imaginary mode, and in 7 crystals whose lowest mode was at 20i to 73i cm⁻¹, VASP's lay within 9 cm⁻¹ of it."}, "notes": ["The force constants are from frozen waves at 5 distinct wavevectors, on a superlattice that is at least 9 Å across.", "The LO–TO splitting is from Born charges and ε∞ found by perturbation theory in our DFT code with r²SCAN.", "The optical frequencies at Γ are without the shift of the longitudinal modes.", "The zone's boundary is listed only where a wave doubles the cell.", "The dispersion's lines are in the reciprocal axes of the conventional cell, and run from Γ up to the wave that doubles the primitive cell. A point with * is interpolated, which is least sure for the lowest branches, and can make a real mode imaginary. At ζ = 0 the longitudinal modes have their shift for that direction. On a superlattice under 10 Å across, a low mode with * can be off by half or more, as one was in our test of HfVGe.", "A negative frequency is an imaginary one.", "Wavevectors q are in the reciprocal axes of the conventional cell.", "The vibrations are calculated without spin–orbit coupling, which can shift them with such heavy atoms.", "The remaining notes are on the crystal's structure and ground state.", "Without spin–orbit coupling, the gap in r²SCAN+rVV10 of a halide of Tl or Pb is typically about 10% too narrow.", "With spin–orbit coupling a gap in r²SCAN+rVV10 is usually too narrow, so it needn't be nearer the real one than the gap without."], "caution": "Some of these results are doubtful; see the notes after them.", "structure": {"cell": {"a": 4.528, "b": 6.393, "c": 22.6}, "sites": [["Rb", "2a", 0, 0, 0], ["Tl", "4i", 0, 0, 0.2016], ["Tl", "4i", 0, 0, 0.3995], ["Cl", "2d", 0.5, 0, 0.5], ["Cl", "4j", 0.5, 0, 0.1026], ["Cl", "4j", 0.5, 0, 0.3013]], "relaxed_in": "r²SCAN+rVV10", "starting_structure": "a calculated one from the Alexandria database"}, "values": {"has_imaginary_modes": true, "most_imaginary_frequency_cm-1": -20, "most_imaginary_at": "q = (0, 0, 1)", "highest_frequency_cm-1": 176, "optical_frequencies_at_gamma_cm-1": [-20, 16, 16, 30, 32, 33, 38, 39, 45, 47, 55, 59, 66, 71, 73, 80, 82, 89, 91, 107, 111, 117, 126, 130, 154, 155, 156], "highest_longitudinal_frequency_at_gamma_cm-1": 176, "frequencies_at_zone_boundary_cm-1": {"q = (0, 0, 1)": [-20, 9, 10, 12, 15, 18, 23, 26, 33, 36, 37, 37, 47, 59, 61, 65, 71, 73, 80, 81, 96, 99, 108, 115, 127, 137, 141, 154, 164, 170], "q = (1/2, 0, 1/2)": [6, 9, 10, 14, 18, 22, 32, 32, 35, 36, 44, 44, 55, 58, 66, 67, 71, 73, 73, 76, 79, 84, 103, 108, 116, 125, 128, 141, 148, 155], "q = (0, 1/2, 1/2)": [19, 21, 22, 24, 33, 34, 35, 38, 43, 48, 51, 58, 59, 77, 81, 90, 93, 101, 106, 107, 113, 120, 121, 122, 127, 145, 148, 152, 156, 157], "q = (1/2, 1/2, 0)": [26, 27, 33, 34, 35, 36, 38, 38, 41, 47, 53, 59, 60, 70, 72, 80, 90, 97, 100, 105, 108, 118, 120, 121, 129, 130, 135, 144, 149, 156]}, "dispersion_cm-1": {"(ζ, 0, 0)": {"ζ = 0": [-20, 0, 0, 0, 16, 16, 30, 32, 33, 38, 39, 45, 48, 55, 59, 66, 71, 73, 80, 89, 91, 104, 107, 117, 121, 130, 154, 155, 156, 172], "ζ = 1/2*": [7, 7, 14, 17, 21, 22, 32, 35, 36, 36, 36, 46, 56, 57, 66, 67, 68, 72, 73, 73, 76, 94, 99, 110, 118, 123, 128, 141, 148, 155], "ζ = 1": [-20, 9, 10, 12, 15, 18, 23, 26, 33, 36, 37, 37, 47, 59, 61, 65, 71, 73, 80, 81, 96, 99, 108, 115, 127, 137, 141, 154, 164, 170]}, "(0, ζ, 0)": {"ζ = 0": [-20, 0, 0, 0, 16, 16, 30, 32, 33, 39, 40, 45, 47, 55, 59, 69, 71, 73, 82, 89, 91, 107, 111, 117, 126, 130, 140, 155, 156, 176], "ζ = 1/2*": [12, 13, 27, 30, 32, 34, 35, 40, 40, 48, 53, 53, 62, 77, 82, 90, 93, 97, 107, 110, 113, 118, 121, 122, 127, 144, 150, 152, 156, 157], "ζ = 1": [-20, 9, 10, 12, 15, 18, 23, 26, 33, 36, 37, 37, 47, 59, 61, 65, 71, 73, 80, 81, 96, 99, 108, 115, 127, 137, 141, 154, 164, 170]}, "(0, 0, ζ)": {"ζ = 0": [-20, 0, 0, 0, 16, 16, 30, 32, 33, 38, 39, 45, 47, 55, 59, 66, 72, 73, 80, 82, 91, 107, 111, 117, 123, 126, 154, 155, 155, 172], "ζ = 1/2*": [-20, 5, 13, 14, 18, 18, 22, 26, 31, 35, 37, 47, 48, 55, 60, 66, 72, 73, 80, 80, 98, 100, 106, 118, 126, 130, 148, 154, 161, 171], "ζ = 5/6*": [-20, 8, 11, 14, 17, 18, 21, 28, 29, 36, 37, 40, 47, 58, 61, 65, 72, 73, 80, 80, 97, 100, 107, 116, 127, 136, 143, 154, 163, 170], "ζ = 1": [-20, 9, 10, 12, 15, 18, 23, 26, 33, 36, 37, 37, 47, 59, 61, 65, 71, 73, 80, 81, 96, 99, 108, 115, 127, 137, 141, 154, 164, 170]}}, "density_of_states": {"bin_width_cm-1": 10, "percent_of_modes": [0, 3, 8, 17, 8, 6, 5, 7, 5, 7, 7, 6, 6, 4, 4, 4, 1, 0], "percent_imaginary": 0.3}, "mean_frequency_cm-1": null, "zero_point_energy_meV_per_atom": null, "vibrational_entropy_J_per_K_mol_atoms": null, "isochoric_heat_capacity_J_per_K_mol_atoms": null}, "ground_state": {"method": "r²SCAN+rVV10", "program": "our DFT code", "energy_above_hull_meV_per_atom": 32, "magnetic_order": "none"}, "notes_on_the_results": {"notes": ["There are imaginary modes at 2 of the 5 wavevectors that were calculated. The lowest calculated mode is 20i cm⁻¹ at the zone-boundary point q = (0, 0, 1). It has 60% of its kinetic energy on Cl and 40% on Tl, and moves the atoms mostly along b. Cl moves furthest. So the crystal would probably distort at 0 K, unless zero-point motion prevents it. Heat can make such a structure stable, which harmonic phonons can't show.", "The sums over the modes don't count as values, since they need every mode to be real. With every imaginary mode, which is 0.3% of all, taken as a real one of the same size, the sums over the zone give a mean frequency of 78 cm⁻¹, a zero-point energy of 14.4 meV per atom, and at 298 K an entropy of 54.2 and a heat capacity of 24.6 J/(K·mol of atoms)."]}, "run_times": {"this_property": ["Our DFT code, r²SCAN+rVV10 single point (10 atoms, 72 k-points): 16 s on 4 vCPUs (Intel Xeon).", "Our DFT code, r²SCAN+rVV10 single point, 48 runs: from 5 s (10 atoms, 72 k-points) to 34 s (20 atoms, 36 k-points) on 16 vCPUs, summing to 14 min.", "Our DFT code, r²SCAN DFPT permittivity and Born charges with their ground state (10 atoms, 48 k-points, further k-points of its own for the field's response): 33 s on 16 vCPUs (Intel Xeon).", "phonopy, phonon spectrum and thermal properties from given force constants (10 atoms): 4 s on 4 vCPUs (AMD EPYC).", "phonopy, phonon density of states from given force constants (10 atoms): 3 s on 4 vCPUs (AMD EPYC).", "phonopy, phonon dispersion from given force constants (10 atoms): 2 s on 4 vCPUs (AMD EPYC).", "Together these used 3.8 vCPU-hours."]}}